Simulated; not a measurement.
{"formula": "Ba8SrB6N12", "space_group": "Pm-3m", "property": "elastic stiffness", "method": {"name": "r²SCAN, from the stresses under strains of about 1% with the atoms relaxed, at 0 K", "program": "dft", "known_error": "In our tests of r²SCAN on semiconductors and insulators without moments, the bulk modulus was typically 6% from the measured one (167 crystals), and the shear modulus 4%, mostly too high (57)."}, "notes": ["The constants are the independent ones, in Voigt's notation.", "The first three moduli are a polycrystal's, as Hill's means of Reuss's and Voigt's bounds, and they give the sound speeds and the Debye temperature. The hydrostatic bulk modulus is a single crystal's, in the limit of zero pressure. The minimum conductivity is Cahill's estimate of what vibrations alone would carry in the same solid fully disordered, at high temperature, and isn't the crystal's.", "An elastically stable crystal can still have unstable vibrations.", "The remaining notes are on the crystal's structure and ground state.", "The gap in r²SCAN is typically 20 to 30% too narrow, by our tests."], "values": {"bulk_modulus_GPa": 67.8, "shear_modulus_GPa": 28.8, "young_modulus_GPa": 75.6, "poisson_ratio": 0.31, "elastically_stable": true, "elastic_constants_GPa": {"C11": 125, "C12": 39.4, "C44": 22.0}, "density_g_per_cm3": 4.65, "hydrostatic_bulk_modulus_GPa": 67.8, "bulk_modulus_bounds_GPa": [67.8, 67.8], "shear_modulus_bounds_GPa": [27.3, 30.2], "universal_anisotropy_index": 0.54, "bulk_over_shear_modulus": 2.36, "young_moduli_along_x_y_z_GPa": [106, 106, 106], "linear_compressibilities_along_x_y_z_per_TPa": [4.92, 4.92, 4.92], "longitudinal_sound_speed_km_per_s": 4.78, "transverse_sound_speed_km_per_s": 2.49, "mean_sound_speed_km_per_s": 2.78, "debye_temperature_K": 312, "minimum_lattice_thermal_conductivity_W_per_m_K": 0.77}, "structure": {"cell": {"a": 7.973}, "sites": [["Ba", "8g", 0.2619, 0.2619, 0.2619], ["Sr", "1a", 0, 0, 0], ["B", "3c", 0, 0.5, 0.5], ["B", "3d", 0.5, 0, 0], ["N", "6e", 0.3306, 0, 0], ["N", "6f", 0.1681, 0.5, 0.5]], "relaxed_in": "r²SCAN", "starting_structure": "a calculated one from the Materials Project"}, "ground_state": {"method": "r²SCAN", "program": "dft", "energy_above_hull_meV_per_atom": 0, "magnetic_order": "none"}, "run_times": {"this_property": ["r²SCAN relaxation in a fixed cell for the elastic constants (27 atoms, 54 k-points, 4 steps): 12 s on 16 vCPUs (AMD EPYC).", "r²SCAN relaxation in a fixed cell for the elastic constants (27 atoms, 54 k-points, 4 steps): 41 s on 4 vCPUs (AMD EPYC 9R45).", "Together these used 5.9 vCPU-minutes."]}}